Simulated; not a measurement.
{"formula": "YFeCoSi2", "space_group": "I-4m2", "property": "magnetic moments under pressure", "method": {"name": "r²SCAN, from cells of slightly less and more volume with the shape and atoms relaxed, at 0 K", "program": "dft", "known_error": "In our tests of r²SCAN on three strongly magnetic metals, the net moment's fall with pressure was within 12% of the measured one in two of them, but three times too small in YFe₂, and in 29 crystals whose d ln m/d ln V was 1 or more, another meta-GGA found no magnetic order in half, and typically differed by a factor of two in the rest."}, "notes": ["The remaining notes are on the crystal's structure and ground state.", "r²SCAN puts the magnetic metals Cr, Fe and Co too low in energy beside many of their compounds, so one that has been made can seem unstable, most of all where that element is among its competing phases."], "caution": "The crystal's structure or ground state is in some doubt; see the notes after the results.", "structure": {"cell": {"a": 3.921, "c": 9.548}, "sites": [["Y", "2a", 0, 0, 0], ["Fe", "2c", 0, 0.5, 0.25], ["Co", "2d", 0, 0.5, 0.75], ["Si", "4e", 0, 0, 0.3669]], "relaxed_in": "r²SCAN", "starting_structure": "a calculated one from the Open Quantum Materials Database"}, "values": {"log_moment_slope_with_log_volume": 17.4, "hydrostatic_bulk_modulus_GPa": 118}, "ground_state": {"method": "r²SCAN", "program": "dft", "energy_above_hull_meV_per_atom": 19, "magnetic_order": "ferrimagnetic"}, "notes_on_the_results": {"notes": ["With 2% less and more volume (steps of 0.02 in ln V), and the shape and atoms relaxed, in the same magnetic order, the pressure changes by +2.44 and −2.28 GPa, which is a bulk modulus of 118 GPa. Each 1% of volume changes a by 0.33% and c by 0.35%.", "The integral of the spin density's size, which is 0.32 μB per atom, changes by −42.31% when squeezed and by +27.38% when stretched, so d ln m/d ln V is 17.42. The net moment changes by −0.089 and +0.066 μB per formula unit.", "The remaining notes are on the crystal's structure and ground state.", "DFT often gives a metal weak moments that the real one lacks, so this one's may not be real."]}, "run_times": {"this_property": ["r²SCAN relaxation in a fixed cell, 6 runs (5 atoms, 1,200 k-points, spin-polarised): from 14 s (3 steps) to 18 s (2 steps) on 16 vCPUs (AMD EPYC), summing to 93 s."]}}